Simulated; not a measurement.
{"formula": "CaZn7O8", "space_group": "P3m1", "property": "vacancy", "of": {"defect": "Ca vacancy", "charge": 0}, "method": {"name": "r²SCAN supercell, relaxed in a fixed cell", "program": "dft", "known_error": "In 25 pure metals the vacancy's energy was 0.3 eV from the measured one on average and up to 1.1 eV off, and five vacancies other than O's in compounds with a gap were 0.2 to 1.1 eV too low; no alloy or metallic compound was checked, and of magnetic compounds only two oxides, whose O vacancies were 0.3 and 0.9 eV too high."}, "notes": ["It is in a supercell of 96 atoms that repeats every 10.5 Å.", "In the compound the chemical potential of Ca is at most its element's, and wherever it is lower, the vacancy costs less by as much.", "Only the neutral defect was calculated, though in a crystal with a gap a charged one may cost less.", "The remaining notes are on the crystal's structure and ground state.", "The gap of an oxide of Zn, Cd, In or tetravalent Sn in r²SCAN is often half the real one."], "caution": "Some of these results are doubtful; see the notes after them.", "structure": {"cell": {"a": 6.603, "c": 5.249}, "sites": [["Ca", "1a", 0, 0, 0], ["Zn", "1b", "1/3", "2/3", 0.4979], ["Zn", "3d", 0.5001, 0.4999, 0.9969], ["Zn", "3d", 0.8285, 0.1715, 0.5015], ["O", "1a", 0, 0, 0.4311], ["O", "1b", "1/3", "2/3", 0.88], ["O", "3d", 0.4987, 0.5013, 0.3769], ["O", "3d", 0.8196, 0.1804, 0.8735]], "relaxed_in": "r²SCAN", "starting_structure": "a calculated one, made by putting other elements into a structure from the Materials Project or the Crystallography Open Database and relaxing it with the learned potential PET-OMat"}, "values": {"formation_energy_with_its_atom_put_in_its_element_eV": 8.66, "the_same_with_no_atom_moved_eV": 9.26, "element_as": "fcc Ca (space group Fm-3m)", "change_of_net_moment_muB": 1.9}, "ground_state": {"method": "r²SCAN", "program": "dft", "energy_above_hull_meV_per_atom": 39, "magnetic_order": "none"}, "notes_on_the_results": {"notes": ["Relaxing moves the nearest atoms: 4 O by between 0.08 Å inwards and 0.23 Å outwards. The only distance that shortens by 0.4 Å or more, to under 3.6 Å, is Ca–O, from 2.99 to 2.48 Å.", "The crystal's gap in r²SCAN is 1.55 eV, and the vacancy leaves 2.0 empty states about 0.2 eV above the valence band.", "Many real oxides, nitrides and halides trap a hole on one or two anions beside a cation's vacancy, and a functional without exact exchange tends to spread it. So such a vacancy's empty levels may lie much deeper in the gap, and nothing here shows that it is a shallow acceptor.", "A learned potential (PET-OMat) gave DFT its first guess, and found no other low minimum by pushing the atoms around this vacancy. Two further starting structures for DFT had a new bond between two of the vacancy's anions. Those gave no clearly lower form. Also relaxed: the same site from a starting structure with bonded anions, 1.02 eV higher (its largest move is O's 1.06 Å, its shortest new contact is O–O at 1.51 Å and its highest filled level lies about 0.3 eV above the valence band); the same site from a starting structure with bonded anions, 1.64 eV higher (its largest move is O's 1.35 Å, its shortest new contact is O–O at 1.54 Å and its highest filled level lies about 0.4 eV above the valence band)."]}, "run_times": {"this_property": ["The learned potential PET-OMat, relaxations of a supercell with a vacancy (95 atoms, 1 defect position): 37 s on 16 vCPUs (AMD EPYC).", "r²SCAN relaxation in a fixed cell, 5 runs (2×2×2 k-mesh): from 24 s (96 atoms, 5 steps) to 50 s (95 atoms, 8 steps) on 16 vCPUs (AMD EPYC), summing to 3.4 min.", "r²SCAN single point, 10 runs (95 atoms, spin-polarised): from 32 s (2×2×2 k-mesh) to 92 s (3×3×3 k-mesh) on 16 vCPUs (AMD EPYC), summing to 9.0 min.", "r²SCAN single point, 2 runs (16 atoms): 10 s (48 k-points) and 18 s (162 k-points) on 4 vCPUs (AMD EPYC).", "Together these used 3.5 vCPU-hours.", "Its runs, timed or not, include those on the perfect crystal, but not any shared ones behind its element's energy."]}}